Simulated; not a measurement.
{"formula": "Ba2PdGa3Sn4", "space_group": "P-4m2", "property": "Bader charges", "method": {"name": "r²SCAN, with Bader's analysis of the density", "program": "our DFT code", "known_error": "In our tests on over 100 crystals, our DFT code's and VASP's mean charges of an element differed by 0.01 e in the median, and by about 0.3 e at most, in perchlorates, where our DFT code's match a calculation with all the electrons."}, "notes": ["Sites are numbered by element in the order of the structure's list, and are given only where an element's atoms differ by 0.05 e or more.", "A Bader charge is not an oxidation state: in a salt it's usually smaller, and in an alloy it also counts how the atoms share the space.", "Our own script averages the atoms' charges, and gives any maximum of the density on a bond between two like atoms of a non-metal or metalloid to those atoms.", "Electrons between the atoms, as in an electride, count as an atom's unless the density has a maximum there.", "The values leave out spin–orbit coupling.", "The remaining notes are on the crystal's structure and ground state.", "r²SCAN puts grey tin, the reference for Sn, about 0.1 eV per atom too far below white tin, the metal (against the real difference in Mehl et al., arXiv:2010.07168). So a metal's formation energy can be about 0.1 eV too high for each Sn atom, as our fit to measured intermetallics also finds, with a wide scatter. That changes its energy above the hull only where elemental Sn is a competing phase."], "structure": {"cell": {"a": 4.911, "c": 10.944}, "sites": [["Ba", "2g", 0, 0.5, 0.2393], ["Pd", "1a", 0, 0, 0], ["Ga", "1b", 0.5, 0.5, 0], ["Ga", "2g", 0, 0.5, 0.6307], ["Sn", "1c", 0.5, 0.5, 0.5], ["Sn", "1d", 0, 0, 0.5], ["Sn", "2g", 0, 0.5, 0.8807]], "relaxed_in": "r²SCAN", "starting_structure": "a calculated one from the Alexandria database"}, "values": {"mean_charges_e": {"Ba": 1.27, "Pd": -0.79, "Ga": -0.24, "Sn": -0.26}, "charges_of_unlike_sites_e": {"Ga1": -0.16, "Ga2": -0.28, "Sn1": -0.31, "Sn2": -0.3, "Sn3": -0.22}, "mean_basin_volumes_Å3": {"Ba": 27.9, "Pd": 24.9, "Ga": 22.5, "Sn": 28.9}}, "ground_state": {"method": "r²SCAN", "program": "our DFT code", "energy_above_hull_meV_per_atom": 84, "magnetic_order": "none"}, "run_times": {"this_property": ["Our DFT code, r²SCAN single point with Bader charges (10 atoms, 384 k-points): 53 s on 4 vCPUs (Intel Xeon)."]}}